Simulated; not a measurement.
{"material": "amorphous Sb₂₃Se₅₁S₂₆", "nominal_atomic_percent": {"S": 26.0, "Sb": 23.0, "Se": 51.0}, "how_its_cells_were_made": "A learned potential (a NEP) cooled 6 melts of about 100 atoms (starting temperature 1200 K) at 0.7 K/ps, under 0.3 GPa, and another, PET-MAD, annealed them. VASP, in r²SCAN+rVV10 without spin, then relaxed each glass's atoms and volume at 0 K. The melts were cooled under a load, which was chosen to bring six trial glasses near their measured densities. So fast a quench leaves more disorder than a real glass has, and the composition may really crystallise or unmix.", "cell": "Number 2 of 6. One cell's values scatter about the glass's.", "atoms_in_the_cell": {"S": 27, "Sb": 24, "Se": 53}, "structure": {"method": "A learned potential's quench, last relaxed in r²SCAN+rVV10 by our DFT code.", "cubic_cell_side_angstrom": 14.725, "positions_angstrom": {"S": [[12.31, 14.01, 14.67], [13.63, 4.15, 10.15], [3.55, 9.74, 1.1], [12.0, 5.24, 3.32], [12.35, 11.7, 6.88], [6.83, 6.49, 10.38], [8.38, 0.16, 10.07], [6.26, 5.12, 3.62], [7.15, 6.02, 6.79], [11.41, 2.32, 7.96], [3.48, 11.51, 8.46], [12.13, 4.32, 12.83], [3.12, 2.36, 6.28], [12.73, 2.16, 1.99], [2.49, 7.56, 10.35], [2.18, 10.18, 7.59], [12.28, 0.77, 8.88], [3.88, 5.82, 13.4], [0.29, 6.45, 13.0], [9.63, 7.56, 8.82], [7.04, 2.96, 1.03], [1.96, 8.23, 4.63], [7.73, 11.33, 0.6], [11.63, 5.5, 7.0], [10.44, 9.28, 5.42], [7.84, 0.93, 6.41], [7.39, 8.41, 4.27]], "Sb": [[6.05, 14.19, 10.37], [7.56, 11.88, 12.9], [13.3, 13.93, 7.19], [11.48, 12.02, 10.83], [14.21, 4.97, 2.29], [9.08, 13.48, 8.19], [5.83, 14.31, 6.24], [3.78, 8.96, 6.13], [8.28, 6.11, 4.6], [2.13, 5.49, 11.71], [2.72, 6.29, 0.77], [3.22, 0.56, 8.02], [13.62, 4.21, 7.72], [8.57, 0.26, 4.03], [10.66, 12.37, 5.18], [2.97, 2.01, 11.59], [13.09, 6.19, 11.4], [11.83, 2.9, 4.2], [2.46, 10.86, 3.06], [12.69, 9.42, 4.37], [9.03, 5.39, 9.81], [9.42, 2.41, 0.58], [13.09, 9.5, 13.58], [0.13, 0.18, 10.72]], "Se": [[5.9, 0.66, 12.72], [2.55, 6.07, 4.35], [3.61, 2.33, 0.49], [6.93, 5.13, 1.49], [2.51, 14.2, 11.64], [0.77, 13.9, 2.37], [0.86, 0.79, 4.08], [6.3, 8.59, 13.62], [7.45, 9.58, 11.78], [5.26, 1.65, 9.18], [11.78, 7.31, 8.3], [9.32, 12.79, 1.04], [3.33, 4.06, 2.05], [12.83, 10.05, 9.88], [4.53, 10.93, 4.62], [8.03, 0.07, 1.14], [9.1, 2.61, 12.65], [14.39, 7.61, 1.85], [14.27, 13.24, 13.99], [0.74, 2.68, 12.91], [0.92, 14.26, 6.04], [12.01, 11.6, 3.1], [8.21, 8.07, 0.1], [2.97, 13.15, 1.94], [9.35, 11.24, 9.61], [4.72, 3.83, 6.57], [0.23, 12.97, 9.02], [8.09, 4.23, 7.68], [6.1, 14.28, 3.68], [12.24, 5.58, 14.6], [4.93, 12.24, 13.1], [1.45, 1.53, 0.14], [10.96, 10.86, 13.11], [14.54, 11.15, 0.31], [12.39, 14.62, 2.07], [6.96, 12.23, 7.36], [4.86, 10.45, 9.84], [0.56, 4.92, 4.75], [4.53, 7.89, 1.8], [0.38, 6.53, 7.52], [14.47, 10.29, 11.53], [5.24, 4.97, 10.14], [8.74, 6.01, 13.68], [11.7, 0.07, 5.22], [9.27, 2.87, 3.73], [6.82, 2.78, 12.29], [0.42, 7.67, 9.56], [3.93, 5.37, 8.21], [1.42, 2.09, 9.35], [3.91, 10.43, 12.0], [9.17, 9.45, 3.55], [10.02, 5.38, 0.81], [12.12, 8.23, 2.16]]}}, "density": {"method": "The volume that VASP's r²SCAN+rVV10 gave after the learned potential's quench.", "known_error": "It was about 4% under the measured density in 32 chalcogenide glasses and films.", "g_per_cm3": 4.15}, "thermal_conductivity": {"method": "Calculated by the harmonic theory of Allen and Feldman, in r²SCAN+rVV10 without spin, by our plane-wave PAW DFT code. That relaxed the cell's atoms again at its volume, to 0.003 eV/Å, and found its force constants by perturbation theory, at 300 eV and Γ. They were interpolated to 4×4×4 wavevectors, with the long-ranged forces of the Born charges. A mode's diffusivity sums its couplings to the others by the heat flux, and we gave that sum's delta function a Gaussian's standard deviation of 0.37 meV, which is four spacings of the lower half of the modes. The modes have Bose–Einstein statistics, and the structure is frozen at every temperature. Anharmonicity, the long free paths of sound waves, any electrons' heat and a film's interfaces are left out.", "known_error": "It usually reads low, and it failed its check on changes. For about 35 chalcogenide glasses and films at room temperature, it gave a median of about 0.75 of the measured value, and 0.6 to 1.15 for eight in ten. Most bulk selenides read about 0.7, as did Ge₂Sb₂Te₅, the best-measured film, while one laboratory's films and two Te-rich glasses mostly read high. It followed the changes among bulk Ge–Ga–Se glasses, but among like tellurides it did worse than assuming none. Other temperatures are unchecked, and many such glasses soften or crystallise below 600 K.", "at_300_k_w_per_m_k": 0.13, "along_x_y_and_z_at_300_k_w_per_m_k": [0.113, 0.132, 0.145], "by_temperature_w_per_m_k": {"100 K": 0.12, "150 K": 0.126, "200 K": 0.128, "250 K": 0.13, "300 K": 0.13, "400 K": 0.131, "500 K": 0.131, "600 K": 0.131}}, "run_times": ["r²SCAN+rVV10 relaxation, perturbation theory with a field and Allen–Feldman sums in our DFT code (104 atoms): 1,251 s on 16 vCPUs (AMD EPYC)."]}